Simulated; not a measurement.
{"material": "ZrO2 with Mg on 3.12% of the cation sites and compensating vacancies on 1.56% of the O sites, as a (111) film at +2% biaxial strain", "wanted": "its permittivity, stiffness and piezoelectric constants", "series": ["Fluorite oxides with 1 Mg on cation sites and 1 anion vacancy, in a cell of 32 formula units, as a (111) film at +2% strain: the host changes", "ZrO2 with 1 X on cation sites and 1 anion vacancy, in a cell of 32 formula units, as a (111) film at +2% strain: the element X changes", "ZrO2 with 1 Mg on cation sites and 1 anion vacancy, in a cell of 32 formula units, as a (111) film: the strain changes", "ZrO2 with n Mg on cation sites and n anion vacancies, in a cell of 32 formula units, as a (111) film at +2% strain: the number n changes"], "method": "Plane-wave PAW DFT in our DFT code, at 0 K, in a neutral periodic cell of 32 formula units, Zr31MgO63, with a smooth cutoff centred at 570 eV (510 in HSE06). Structures were searched with the learned potential PET-MAD, and relaxed on the forces of r²SCAN+rVV10. The cations are in one fixed quasi-random arrangement. Vacancies and guest anions are on the lowest sites that a search of each stress-free phase found. The search for the tetragonal phase leans against forms in which Hf and Zr lose their eighth bond, so such a form can lie lower. The film is a bulk cell with no surfaces, whose plane is held at this strain from the same composition's stress-free polar phase (positive is tensile). It can stretch and shear out of that plane. The other phases are clamped to that plane, each in the lowest of the orientations that fit it best. One that wasn't found may last in an orientation that fits less well. Values in r²SCAN, PBEsol and LDA are each relaxed again in that functional, on its own lattice. Gaps are between the last filled and the first empty level on four k-points that include Γ, after a search for lower electronic states, and HSE06's are on the r²SCAN+rVV10 structures. Optical permittivities and Born charges are by perturbation theory, on k-points that our DFT code refines. The ions' harmonic response, the stiffness and the Berry phases are by finite differences on the k-point (¼, ¼, ¼).", "definitions": "Permittivities are relative and at fixed strain, stiffnesses are at fixed field, and piezoelectric constants are the proper ones. All are those of one domain, with no part from moving walls, hopping defects or a change of phase. Axes 1, 2 and 3 are x, y and z, which lie along or near each cell's a, b and c. In the polar phase a is the long axis, and c points along the polarisation as counted from the fluorite structure. The tetragonal phase has a cell like the fluorite's, and its fourfold axis is that of its largest shift, which is usually a. d33f is along the normal of the film, with the plane across it clamped. A mean is a third of the trace. Stiffnesses are the slopes of the stress in the strained state, and C13 is that of σ3. The effective polar frequency is that at which one vibration with all the Born charges' strength would give the ions' part of the permittivity. The shifts are means along axis 3, for a field or a strain along it, and linearity is tested only there. Coordinations are Hoppe's effective ones.", "known_errors": ["Mean errors of r²SCAN+rVV10 against measurements at room temperature, with marks that were set beforehand: monoclinic and polar fluorites' static permittivity, 17% on 4 values (mark 25%); bulk yttria-stabilised zirconia's static permittivity, 21% on 4 values (mark 20%) and 44% on 1 change with doping, which misses; doped tetragonal and cubic films' static permittivity, 41% on 6 values (mark 25%), which misses; yttria-stabilised zirconia's optical permittivity, 9% on 1 value (mark 10%).", "For HfO2 and its alloys alone, the sizes were off by these amounts: static permittivity −31 to +145% (8 values).", "For ZrO2 and its alloys alone, the sizes were off by these amounts: static permittivity −11 to +27% (6 values); optical permittivity +9% (1 value).", "Laboratories differ by up to about half on these permittivities. Stiffnesses, piezoelectric constants, strained films and uncompensated vacancies weren't checked against measurements.", "Against denser k-meshes, in one or two doped cells, the semilocal permittivities, stiffnesses and e33 moved by 0.2% at most, and the shears' e by under 2%, but the one k-point splits tetragonal HfO2's two equal principal values by up to 6%.", "In 16 polar cells VASP, along our DFT code's patterns of shifts, differed on average by 2.9% in the ions' part of ε33, 3.7% in e33 and 0.6% in C33.", "In 3 doped hafnias, the standard deviation between two or three quasi-random arrangements was 0 to 2% in the monoclinic phase's mean static permittivity, 1 to 5% in the polar one's, 18 to 39% in the tetragonal one's and 7 to 43% in e33.", "In 5 doped zirconias, the standard deviation between two or three quasi-random arrangements was 0 to 1% in the monoclinic phase's mean static permittivity, 1 to 10% in the polar one's, 2 to 7% in the tetragonal one's and 3 to 32% in e33."], "doubts": ["Some of these results are doubtful; see the notes after them."], "phases": {"polar orthorhombic (Pca2₁)": {"mean_static_permittivity": {"r²SCAN+rVV10": 28.0, "r²SCAN": 28.8, "PBEsol": 29.4, "LDA": 28.3}, "static_permittivity_normal_to_the_film": {"r²SCAN+rVV10": 27.5, "r²SCAN": 27.7, "PBEsol": 28.8, "LDA": 29.5}, "static_permittivity_11_22_33": {"r²SCAN+rVV10": [22.1, 29.9, 31.9], "r²SCAN": [22.3, 31.3, 32.8], "PBEsol": [23.5, 32.0, 32.7], "LDA": [22.5, 30.3, 32.0]}, "mean_optical_permittivity": {"r²SCAN+rVV10": 4.97, "r²SCAN": 4.94, "PBEsol": 5.42, "LDA": 5.4}, "e33_C_per_m2": {"r²SCAN+rVV10": -1.28, "r²SCAN": -1.28, "PBEsol": -1.21, "LDA": -1.17}, "e31_C_per_m2": {"r²SCAN+rVV10": -2.11, "r²SCAN": -2.7, "PBEsol": -1.97, "LDA": -0.79}, "e32_C_per_m2": {"r²SCAN+rVV10": -1.98, "r²SCAN": -2.05, "PBEsol": -1.86, "LDA": -1.65}, "e15_C_per_m2": {"r²SCAN+rVV10": -0.31, "r²SCAN": -0.4, "PBEsol": -0.31, "LDA": -0.09}, "e24_C_per_m2": {"r²SCAN+rVV10": 0.81, "r²SCAN": 0.74, "PBEsol": 0.85, "LDA": 1.09}, "d33f_pm_per_V": {"r²SCAN+rVV10": 1.33, "r²SCAN": 0.39, "PBEsol": 1.51, "LDA": 5.75}, "C11_C22_C33_GPa": {"r²SCAN+rVV10": [272, 360, 367], "r²SCAN": [238, 354, 362], "PBEsol": [267, 348, 353], "LDA": [302, 373, 374]}, "C23_C13_C12_GPa": {"r²SCAN+rVV10": [112, 74, 97], "r²SCAN": [109, 60, 81], "PBEsol": [111, 77, 98], "LDA": [123, 96, 123]}, "C44_C55_C66_GPa": {"r²SCAN+rVV10": [71, 56, 94], "r²SCAN": [70, 49, 88], "PBEsol": [66, 53, 89], "LDA": [66, 59, 95]}, "gap_eV": {"r²SCAN+rVV10": 4.01, "r²SCAN": 4.08, "PBEsol": 3.59, "LDA": 3.58, "HSE06": 5.15}, "lattice_constants_A": {"r²SCAN+rVV10": [5.311, 5.103, 5.121], "r²SCAN": [5.331, 5.113, 5.134], "PBEsol": [5.296, 5.092, 5.107], "LDA": [5.244, 5.059, 5.067]}, "what_explains_them_in_r²SCAN+rVV10": {"angles_deg": [91.5, 91.4, 91.2], "volume_per_cation_site_A3": 34.66, "density_g_per_cm3": 5.78, "by_element": {"Mg": {"coordination": 5.3, "bond_A": 2.117, "bader_charge_e": 1.77, "mean_born_charge_e": 2.28, "shift_against_O_pm_per_MV_per_cm": 1.32, "shift_against_O_pm_per_percent_of_strain": -2.52}, "Zr": {"coordination": 6.5, "bond_A": 2.15, "bader_charge_e": 2.69, "mean_born_charge_e": 5.34, "shift_against_O_pm_per_MV_per_cm": 1.16, "shift_against_O_pm_per_percent_of_strain": -0.98}, "O": {"coordination": 3.3, "bond_A": 2.15, "bader_charge_e": -1.35, "mean_born_charge_e": -2.66}}, "mean_stress_in_the_plane_GPa": 6.2, "anions'_mean_polar_shift_A": 0.246, "vacancies'_and_guest_anions'_sites": [{"what": "anion vacancy", "bonded_sites": ["Mg", "Zr", "Zr"], "nearest_dopant_A": 2.0}], "effective_polar_frequency_per_cm": 279, "ions'_part_of_the_permittivity_33": {"linear": 27.0, "between fields of ±1 MV/cm": 27.1}, "with_the_ions_clamped": {"e33_C_per_m2": 0.6, "C33_GPa": 406}, "ions'_part_of_e33_C_per_m2": {"linear": -1.88, "between strains of ±0.5%": -1.89}}}, "tetragonal (P4₂/nmc)": {"orientation": "It has its fourfold axis at about 55° to the film's normal.", "mean_static_permittivity": {"r²SCAN+rVV10": 39.4, "r²SCAN": 39.1, "PBEsol": 41.2, "LDA": 38.9}, "static_permittivity_normal_to_the_film": {"r²SCAN+rVV10": 28.9, "r²SCAN": 29.5, "PBEsol": 29.7, "LDA": 28.3}, "static_permittivity's_principal_values": {"r²SCAN+rVV10": [19.7, 37.5, 61.0], "r²SCAN": [19.9, 38.3, 59.2], "PBEsol": [21.4, 38.1, 64.0], "LDA": [20.9, 37.3, 58.6]}, "mean_optical_permittivity": {"r²SCAN+rVV10": 4.98, "r²SCAN": 4.95, "PBEsol": 5.43, "LDA": 5.43}, "gap_eV": {"r²SCAN+rVV10": 4.4, "r²SCAN": 4.41, "PBEsol": 3.92, "LDA": 3.92, "HSE06": 5.54}, "lattice_constants_A": {"r²SCAN+rVV10": [5.231, 5.113, 5.118], "r²SCAN": [5.248, 5.124, 5.129], "PBEsol": [5.211, 5.103, 5.107], "LDA": [5.158, 5.067, 5.07]}, "share_of_Hf_and_Zr_with_eight_bonds_of_those_that_vacancies_allow": {"r²SCAN+rVV10": 0.63, "r²SCAN": 0.52, "PBEsol": 0.52, "LDA": 0.7}, "what_explains_them_in_r²SCAN+rVV10": {"angles_deg": [91.4, 92.4, 92.1], "volume_per_cation_site_A3": 34.16, "density_g_per_cm3": 5.865, "by_element": {"Mg": {"coordination": 4.6, "bond_A": 2.045, "bader_charge_e": 1.77, "mean_born_charge_e": 2.25, "shift_against_O_pm_per_MV_per_cm": 1.92}, "Zr": {"coordination": 6.4, "bond_A": 2.147, "bader_charge_e": 2.69, "mean_born_charge_e": 5.36, "shift_against_O_pm_per_MV_per_cm": 1.82}, "O": {"coordination": 3.3, "bond_A": 2.145, "bader_charge_e": -1.35, "mean_born_charge_e": -2.67}}, "mean_stress_in_the_plane_GPa": 3.3, "anions'_mean_tetragonal_shift_along_a_b_c_A": [0.29, 0.01, 0.01], "vacancies'_and_guest_anions'_sites": [{"what": "anion vacancy", "bonded_sites": ["Mg", "Zr", "Zr", "Zr"], "nearest_dopant_A": 2.1}], "effective_polar_frequency_per_cm": 229, "ions'_part_of_the_permittivity_33": {"linear": 42.5, "between fields of ±1 MV/cm": 43.2}}}, "monoclinic (P2₁/c)": {"orientation": "It has its long axis (when stress-free) at about 55° to the film's normal, its twofold axis at about 55° to the film's normal and the normal within its obtuse angle.", "mean_static_permittivity": {"r²SCAN+rVV10": 20.9, "r²SCAN": 21.1, "PBEsol": 21.6, "LDA": 20.6}, "static_permittivity_normal_to_the_film": {"r²SCAN+rVV10": 21.2, "r²SCAN": 21.5, "PBEsol": 21.9, "LDA": 20.9}, "static_permittivity's_principal_values": {"r²SCAN+rVV10": [18.3, 21.8, 22.5], "r²SCAN": [18.0, 22.2, 23.2], "PBEsol": [18.5, 22.9, 23.6], "LDA": [18.3, 21.4, 22.0]}, "mean_optical_permittivity": {"r²SCAN+rVV10": 4.95, "r²SCAN": 4.92, "PBEsol": 5.38, "LDA": 5.37}, "gap_eV": {"r²SCAN+rVV10": 4.03, "r²SCAN": 4.12, "PBEsol": 3.62, "LDA": 3.55, "HSE06": 5.17}, "lattice_constants_A": {"r²SCAN+rVV10": [5.136, 5.33, 4.978], "r²SCAN": [5.156, 5.34, 4.99], "PBEsol": [5.125, 5.323, 4.962], "LDA": [5.076, 5.289, 4.924]}, "what_explains_them_in_r²SCAN+rVV10": {"angles_deg": [90.5, 95.2, 90.7], "volume_per_cation_site_A3": 33.92, "density_g_per_cm3": 5.905, "by_element": {"Mg": {"coordination": 5.5, "bond_A": 2.108, "bader_charge_e": 1.77, "mean_born_charge_e": 2.3, "shift_against_O_pm_per_MV_per_cm": 0.48}, "Zr": {"coordination": 6.6, "bond_A": 2.136, "bader_charge_e": 2.68, "mean_born_charge_e": 5.28, "shift_against_O_pm_per_MV_per_cm": 0.61}, "O": {"coordination": 3.4, "bond_A": 2.133, "bader_charge_e": -1.34, "mean_born_charge_e": -2.64}}, "mean_stress_in_the_plane_GPa": -2.1, "vacancies'_and_guest_anions'_sites": [{"what": "anion vacancy", "bonded_sites": ["Mg", "Zr", "Zr"], "nearest_dopant_A": 2.0}], "effective_polar_frequency_per_cm": 339, "ions'_part_of_the_permittivity_33": {"linear": 16.8, "between fields of ±1 MV/cm": 16.8}}}}, "changes": {"from": "ZrO2 with Mg on 3.12% of the cation sites and compensating vacancies on 1.56% of the O sites, as a (111) film at 0% biaxial strain", "the polar phase's static permittivity normal to the film": {"r²SCAN+rVV10": 2.1, "r²SCAN": 1.6, "PBEsol": 2.1, "LDA": 4.4, "methods_agree_on_the_sign": "yes"}, "the polar phase's e33, in C/m²": {"r²SCAN+rVV10": 0.22, "r²SCAN": 0.06, "PBEsol": 0.2, "LDA": 0.46, "methods_agree_on_the_sign": "yes"}, "the polar phase's d33 with its plane clamped, in pm/V": {"r²SCAN+rVV10": 3.35, "r²SCAN": 2.77, "PBEsol": 3.39, "LDA": 7.16, "methods_agree_on_the_sign": "yes"}, "the tetragonal phase's static permittivity normal to the film, with its fourfold axis at about 55° to the film's normal": {"r²SCAN+rVV10": -16.6, "r²SCAN": -22.1, "PBEsol": -18.0, "LDA": -9.9, "methods_agree_on_the_sign": "yes"}}, "r²SCAN+rVV10_structure_of_the_polar_phase": {"cell_A": [[10.62, -0.116, -0.151], [-0.113, 10.203, -0.151], [-0.113, -0.116, 10.24]], "fractional_positions": {"Mg": "0.9697 0.9739 0.9860", "Zr": "0.9846 0.9897 0.5040; 0.0135 0.7610 0.7533; 0.0129 0.7601 0.2470; 0.9850 0.4894 0.9966; 0.9836 0.4949 0.5042; 0.0128 0.2549 0.7487; 0.0044 0.2643 0.2624; 0.7681 0.9943 0.7525; 0.7725 0.9945 0.2476; 0.7370 0.7595 0.0019; 0.7349 0.7593 0.5012; 0.7648 0.4938 0.7516; 0.7661 0.4977 0.2492; 0.7403 0.2542 0.0028; 0.7349 0.2557 0.5014; 0.4854 0.9884 0.0014; 0.4838 0.9894 0.5018; 0.5148 0.7572 0.7478; 0.5140 0.7587 0.2508; 0.4903 0.4940 0.9987; 0.4837 0.4901 0.4981; 0.5159 0.2574 0.7477; 0.5163 0.2560 0.2486; 0.2626 0.9912 0.7557; 0.2630 0.9926 0.2535; 0.2333 0.7604 0.0023; 0.2340 0.7576 0.5013; 0.2647 0.4982 0.7478; 0.2640 0.4935 0.2454; 0.2533 0.2616 0.9892; 0.2359 0.2565 0.4996", "O": "0.8578 0.8537 0.8700; 0.8863 0.8590 0.6246; 0.8612 0.8615 0.3753; 0.8830 0.8542 0.1255; 0.9329 0.5927 0.8267; 0.8180 0.5948 0.5756; 0.9315 0.5969 0.3286; 0.8182 0.5927 0.0727; 0.8616 0.3574 0.8752; 0.8867 0.3602 0.6253; 0.8608 0.3598 0.3749; 0.8918 0.3645 0.1273; 0.9314 0.0964 0.8249; 0.8189 0.0948 0.5774; 0.9318 0.0975 0.3355; 0.8430 0.1067 0.0863; 0.6106 0.8923 0.8765; 0.6360 0.8925 0.6256; 0.6112 0.8921 0.3769; 0.6370 0.8959 0.1248; 0.6797 0.6557 0.8234; 0.5687 0.6577 0.5720; 0.6804 0.6585 0.3230; 0.5698 0.6594 0.0762; 0.6141 0.3923 0.8740; 0.6366 0.3918 0.6238; 0.6114 0.3921 0.3746; 0.6416 0.3904 0.1236; 0.6797 0.1552 0.8277; 0.5704 0.1563 0.5756; 0.6821 0.1569 0.3233; 0.5733 0.1543 0.0758; 0.3615 0.8593 0.8762; 0.3852 0.8606 0.6272; 0.3612 0.8581 0.3759; 0.3874 0.8601 0.1260; 0.4328 0.5963 0.8258; 0.3198 0.5954 0.5752; 0.4303 0.5928 0.3228; 0.3167 0.5889 0.0717; 0.3665 0.3628 0.8683; 0.3876 0.3588 0.6214; 0.3578 0.3593 0.3700; 0.3949 0.3607 0.1204; 0.4276 0.1002 0.8332; 0.3179 0.0948 0.5772; 0.4307 0.0959 0.3283; 0.3092 0.0953 0.0770; 0.1132 0.8898 0.8791; 0.1349 0.8934 0.6272; 0.1116 0.8911 0.3787; 0.1388 0.8872 0.1306; 0.1803 0.6572 0.8249; 0.0706 0.6584 0.5776; 0.1824 0.6546 0.3254; 0.0739 0.6471 0.0810; 0.1159 0.3924 0.8754; 0.1379 0.3928 0.6228; 0.1090 0.3958 0.3752; 0.1369 0.3535 0.1231; 0.1777 0.1552 0.8298; 0.0705 0.1585 0.5747; 0.1736 0.1559 0.3192"}}, "notes_on_the_results": {"doubts": ["In every method the tetragonal cell has distorted with the cell's own period, and only 52 to 70% of the Hf and Zr that could have eight bonds keep them. That can halve its permittivity."]}, "run_times": ["one phase's search with PET-MAD, and its r²SCAN+rVV10 relaxations in our DFT code, 3 runs (95 atoms): 528 to 604 s each on 4 vCPUs (AMD EPYC).", "one phase's search with PET-MAD, and its r²SCAN+rVV10 relaxations in our DFT code, 3 runs (95 atoms): 597 to 859 s each on 8 vCPUs (AMD EPYC).", "one phase's r²SCAN+rVV10 relaxations in our DFT code as a clamped film, with starts and steps from PET-MAD, 3 runs (95 atoms): 287 to 960 s each on 8 vCPUs (AMD EPYC, Intel Xeon).", "r²SCAN+rVV10 relaxations and responses to fields and strains, for 3 phases, in our DFT code (95 atoms): 5,943 s on 16 vCPUs (Intel Xeon).", "the phases relaxed again in r²SCAN, in our DFT code, with steps from PET-MAD (95 atoms): 515 s on 8 vCPUs (Intel Xeon).", "r²SCAN relaxations and responses to fields and strains, for 3 phases, in our DFT code (95 atoms): 2,630 s on 16 vCPUs (AMD EPYC).", "the phases relaxed again in PBEsol, in our DFT code, with steps from PET-MAD (95 atoms): 119 s on 8 vCPUs (AMD EPYC).", "PBEsol relaxations and responses to fields and strains, for 3 phases, in our DFT code (95 atoms): 2,287 s on 16 vCPUs (Intel Xeon).", "the phases relaxed again in LDA, in our DFT code, with steps from PET-MAD (95 atoms): 306 s on 8 vCPUs (AMD EPYC).", "LDA relaxations and responses to fields and strains, for 3 phases, in our DFT code (95 atoms): 1,289 s on 16 vCPUs (Intel Xeon 6975P-C).", "HSE06 single points in our DFT code, with a search for lower electronic states (95 atoms): 24 s on one H100."]}